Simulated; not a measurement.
{"formula": "Mg2InWO6", "space_group": "P1", "property": "effective masses", "method": {"name": "r²SCAN+U without spin–orbit coupling or phonons, as the bare bands' conductivity masses, averaged over each edge's carriers at 300 K", "program": "The DFT code and BoltzTraP2 26.3.1"}, "notes": ["A carrier's mass is the harmonic mean over directions.", "The distance to the next band is the least at one k-point, among the states within 0.1 eV of the edge.", "A density-of-states mass is that of one band with both spins which would hold as many carriers.", "Spin–orbit coupling on its heavy atoms can change the masses markedly.", "The moments are held in their order, which a real crystal may have lost at 300 K. Another order, even of nearly the same energy, can halve or double a heavy mass.", "These masses can depend strongly on the U, and with the same U two codes differed by a quarter in one of our tests. Real carriers in such a crystal may hop as small polarons, which are left out.", "Coordinates of k are in the reciprocal axes of the conventional cell.", "The remaining notes are on the crystal's structure and ground state.", "The gap in r²SCAN+U may be too narrow, but a U on Mo or W can also open a gap in a crystal that is really a metal.", "The magnetic orders were compared without spin–orbit coupling, which is strong on W, and can change which is lowest.", "r²SCAN+U can choose the wrong magnetic order, or give one to a crystal that really has none.", "A U can give moments to a compound with one d electron that really has none, as it does the metal SrVO₃, and VO₂, whose ions really pair."], "caution": "Some of these results are doubtful; see the notes after them.", "values": {"electron_mass_mₑ": 1.3, "electron_masses_by_direction_mₑ": {"at 4° from the normal to the bc plane": 0.95, "along c": 1.3, "at 24° from the normal to the ac plane": 1.8}, "electron_density_of_states_mass_mₑ": 0.78, "effective_density_of_conduction_states_at_300_K_per_cm3": 1.7e+19, "conduction_bottom_at": "zone-boundary point k = (0.5, 0, 0.5)", "distance_to_the_next_conduction_band_of_its_spin_eV": 0.78, "distance_to_the_conduction_bottom_of_the_other_spin_eV": 0.43, "hole_mass_mₑ": 10, "hole_masses_by_direction_mₑ": {"at 15° from the normal to the ac plane": 5.3, "at 13° from a": 15, "at 12° from the normal to the ab plane": 26}, "hole_density_of_states_mass_mₑ": 12, "effective_density_of_valence_states_at_300_K_per_cm3": 1e+21, "valence_top_at": "near k = (0.11, 0.21, 0.49)", "distance_to_the_next_valence_band_of_its_spin_eV": 2.19, "distance_to_the_valence_top_of_the_other_spin_eV": 2.18}, "structure": {"cell": {"a": 5.197, "b": 5.23, "c": 5.577, "alpha": 62.21, "beta": 62.53, "gamma": 60.97}, "sites": [["Mg", "1a", 0, 0, 0], ["Mg", "1a", 0.5013, 0.4847, 0.5068], ["In", "1a", 0.2922, 0.2778, 0.1439], ["W", "1a", 0.7945, 0.7934, 0.6183], ["O", "1a", 0.0532, 0.706, 0.8118], ["O", "1a", 0.1832, 0.5998, 0.3284], ["O", "1a", 0.4066, 0.0739, 0.8097], ["O", "1a", 0.6056, 0.8716, 0.3378], ["O", "1a", 0.6928, 0.4071, 0.8166], ["O", "1a", 0.8797, 0.1851, 0.3257]], "relaxed_in": "r²SCAN+U (U = 3 eV on W)", "starting_structure": "a calculated one from the Alexandria database"}, "ground_state": {"method": "r²SCAN+U", "program": "dft", "energy_above_hull_meV_per_atom": 60, "magnetic_order": "ferromagnetic"}, "notes_on_the_results": {"notes": ["HSE06 puts the valence top near k = (0.01, 0.17, −0.43), so the holes' masses may differ from these.", "The remaining notes are on the crystal's structure and ground state.", "The lowest calculated mixture of competing phases rests on the fitted energy of W, with which that metal's compounds are usually off by 0.1 eV for each of its atoms, and seldom by over 0.3. Alloys and other metal-rich compounds of W are left out in r²SCAN+U, and one of them might lower the mixture."], "on_the_method": {"known_error": "We have no test on magnets or on bands as narrow as its holes', whose masses depend strongly on the functional and the U, and whose real carriers often hop as small polarons."}}, "run_times": {"this_property": ["r²SCAN+U single point with band energies, 6 runs (10 atoms, 384 k-points, spin-polarised): from 23 s (bands at 185 k-points) to 35 s (bands at 320 k-points) on 16 vCPUs (AMD EPYC), summing to 3.0 min.", "BoltzTraP2, band interpolation and Boltzmann transport (10 atoms, 3 bands, 714 irreducible k-points): 19 s on 4 vCPUs (AMD EPYC).", "Together these used 49 vCPU-minutes."]}}